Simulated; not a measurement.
{"formula": "La8Ga2Ge", "space_group": "C2/m", "property": "electric field gradients and quadrupole couplings", "method": {"name": "r²SCAN", "program": "dft", "known_error": "In our tests on 74 crystals, 83 quadrupole couplings of various elements lay typically 10% from the measured ones, and within 25% four times in five, though small ones can be far off."}, "notes": ["The gradients are for atoms at rest. Vzz is the tensor's principal value of largest size. A coupling is the size of eQVzz/h, for the isotope's tabulated quadrupole moment Q (Stone, IAEA, INDC(NDS)-0833, 2021). A site's number counts its element's sites in the structure's order."], "caution": "Some of these results are doubtful; see the notes after them.", "structure": {"cell": {"a": 19.143, "b": 5.185, "c": 7.232, "beta": 109.54}, "sites": [["La", "4i", 0.0894, 0, 0.4613], ["La", "4i", 0.1591, 0, 0.9706], ["La", "4i", 0.2916, 0, 0.6859], ["La", "4i", 0.4944, 0, 0.2326], ["Ga", "4i", 0.3279, 0, 0.2806], ["Ge", "2a", 0, 0, 0]], "relaxed_in": "r²SCAN", "starting_structure": "a calculated one from the Alexandria database"}, "values": {"sites": {"La1": {"Vzz_1e21_V_per_m2": -4.04, "asymmetry": 0.49, "isotope": "139La", "quadrupole_coupling_size_MHz": 20.1, "highest_NQR_line_MHz": 4.2}, "La2": {"Vzz_1e21_V_per_m2": -13.8, "asymmetry": 0.68, "isotope": "139La", "quadrupole_coupling_size_MHz": 68.6, "highest_NQR_line_MHz": 14.0}, "La3": {"Vzz_1e21_V_per_m2": -9.04, "asymmetry": 0.36, "isotope": "139La", "quadrupole_coupling_size_MHz": 45.0, "highest_NQR_line_MHz": 9.52}, "La4": {"Vzz_1e21_V_per_m2": -11.2, "asymmetry": 0.51, "isotope": "139La", "quadrupole_coupling_size_MHz": 55.7, "highest_NQR_line_MHz": 11.6}, "Ga": {"Vzz_1e21_V_per_m2": -2.78, "asymmetry": 0.26, "Vzz_axis": "along b", "isotope": "69Ga", "quadrupole_coupling_size_MHz": 11.5, "highest_NQR_line_MHz": 5.81}, "Ge": {"Vzz_1e21_V_per_m2": 4.92, "asymmetry": 0.15, "isotope": "73Ge", "quadrupole_coupling_size_MHz": 23.3, "highest_NQR_line_MHz": 3.88}}}, "ground_state": {"method": "r²SCAN", "program": "dft", "energy_above_hull_meV_per_atom": 62, "magnetic_order": "none"}, "notes_on_the_results": {"notes": ["By Löwdin's projections, Ga's p orbital along the axis of Vzz holds 0.81 electrons, and the two across it 0.79 each on average. These counts move charge from anions to cations, so they compare only between sites with like neighbours, and to about 0.03 electron. In our tests an imbalance of under 0.2 electron followed the gradient poorly.", "At La1, La2, La3, La4 and Ge, a coarser mesh of k-points may change the gradient by up to a quarter, or by 0.04 × 10²¹ V/m² where it is small."]}, "run_times": {"this_property": ["r²SCAN single point with electric field gradients, 2 runs (11 atoms): 17 s (315 k-points) and 29 s (576 k-points) on 16 vCPUs (AMD EPYC).", "r²SCAN single point (11 atoms, 315 k-points): 26 s on 16 vCPUs (AMD EPYC).", "Together these used 19 vCPU-minutes."]}}